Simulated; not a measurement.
{"formula": "Sr3Ca3Ga4", "space_group": "Amm2", "property": "electric field gradients and quadrupole couplings", "method": {"name": "r²SCAN", "program": "dft", "known_error": "These runs use the DFT code's usual PAW data, as the ground state did."}, "notes": ["The gradients are for atoms at rest. Vzz is the tensor's principal value of largest size. A coupling is the size of eQVzz/h, for the isotope's tabulated quadrupole moment Q (Stone, IAEA, INDC(NDS)-0833, 2021). A site's number counts its element's sites in the structure's order.", "The gradients are those of the magnetic state, whose order, uneven filling of the orbitals or slight distortion can give a site a gradient or an asymmetry that the structure's symmetry forbids. Where it makes a site's atoms differ, the largest is given. An NQR line leaves out the hyperfine field of that order, which would split it."], "caution": "Some of these results are doubtful; see the notes after them.", "values": {"sites": {"Sr1": {"Vzz_1e21_V_per_m2": 5.93, "asymmetry": 0.06, "isotope": "87Sr", "quadrupole_coupling_size_MHz": 43.7, "highest_NQR_line_MHz": 7.28}, "Sr2": {"Vzz_1e21_V_per_m2": 5.49, "asymmetry": 0.14, "isotope": "87Sr", "quadrupole_coupling_size_MHz": 40.5, "highest_NQR_line_MHz": 6.73}, "Ca1": {"Vzz_1e21_V_per_m2": 1.74, "asymmetry": 0.02, "isotope": "43Ca", "quadrupole_coupling_size_MHz": 1.72, "highest_NQR_line_MHz": 0.369}, "Ca2": {"Vzz_1e21_V_per_m2": 2.09, "asymmetry": 0.68, "isotope": "43Ca", "quadrupole_coupling_size_MHz": 2.06, "highest_NQR_line_MHz": 0.42}, "Ga1": {"Vzz_1e21_V_per_m2": -2.31, "asymmetry": 0.82, "Vzz_axis": "along c (towards a neighbouring Ga)", "isotope": "69Ga", "quadrupole_coupling_size_MHz": 9.57, "highest_NQR_line_MHz": 5.29}, "Ga2": {"Vzz_1e21_V_per_m2": -2.22, "asymmetry": 0.47, "Vzz_axis": "along c (towards a neighbouring Ga)", "isotope": "69Ga", "quadrupole_coupling_size_MHz": 9.19, "highest_NQR_line_MHz": 4.76}, "Ga3": {"Vzz_1e21_V_per_m2": -8.01, "asymmetry": 0.67, "Vzz_axis": "along b (towards a neighbouring Ga)", "isotope": "69Ga", "quadrupole_coupling_size_MHz": 33.1, "highest_NQR_line_MHz": 17.8}}}, "structure": {"cell": {"a": 4.814, "b": 11.668, "c": 11.278}, "sites": [["Sr", "2a", 0, 0, 0], ["Sr", "4d", 0, 0.174, 0.3297], ["Ca", "2a", 0, 0, 0.6558], ["Ca", "4e", 0.5, 0.2465, 0.5806], ["Ga", "2b", 0.5, 0, 0.2197], ["Ga", "2b", 0.5, 0, 0.4451], ["Ga", "4e", 0.5, 0.1066, 0.8231]], "relaxed_in": "r²SCAN", "starting_structure": "a calculated one from the Alexandria database"}, "ground_state": {"method": "r²SCAN", "program": "dft", "energy_above_hull_meV_per_atom": 69, "magnetic_order": "ferromagnetic", "kind_of_order_is_decided_in_this_method": false}, "notes_on_the_results": {"notes": ["At Sr1, Sr2, Ca1 and Ca2, a coarser mesh of k-points may change the gradient by up to a quarter, or by 0.04 × 10²¹ V/m² where it is small.", "Where the asymmetry is near 1, Vzz's sign and axis say little.", "The remaining notes are on the crystal's structure and ground state.", "The magnetic order is undecided, since no order with opposed spins was tried. DFT often gives a metal weak moments that the real one lacks, so this one's may not be real."]}, "run_times": {"this_property": ["r²SCAN single point with electric field gradients (10 atoms, 1,200 k-points, spin-polarised): 3.9 min on 16 vCPUs (Intel Xeon).", "r²SCAN single point with electric field gradients on a coarser k-mesh as a check (10 atoms, 576 k-points, spin-polarised): 4.4 min on 16 vCPUs (Intel Xeon).", "Together these used 2.2 vCPU-hours."]}}